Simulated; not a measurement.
{"formula": "Y3ScAl4", "space_group": "P4/mmm", "property": "surface energy and work function", "of": {"face": "(0 0 1)", "terminations": ["Y, with Al at 1.85 Å, Y at 3.71 Å, Al at 5.56 Å and Y at 7.41 Å beneath it as cut", "Al, with Sc at 1.54 Å beneath it as cut"]}, "method": {"name": "r²SCAN on a slab", "program": "dft", "known_error": "In our r²SCAN tests, work functions were 0.2 eV too low on average and up to 0.7 (37 faces of 16 crystals), and five elements' mean surface energies within 21% of measurement; compounds' are untested."}, "notes": ["The surface stress is rough: in our test on one face of a metal, it went from 0.8 to 1.9 N/m with the mesh and the thickness.", "The cut breaks 32.0 Y–Al (3.14 Å) and 8.0 Y–Sc (3.43 Å) bonds per nm², for the two new faces together.", "The slab's two sides differ, so its energy and stress are their means, and any pair of numbers is in the order of the terminations.", "The slab is bare and stoichiometric. A learned potential (PET-OMat) chose its cut and starting positions, from which r²SCAN relaxed it, with its middle held. A reconstruction may have been missed, and no other thickness was tried."], "structure": {"cell": {"a": 3.537, "c": 14.27}, "sites": [["Y", "1a", 0, 0, 0], ["Y", "2g", 0, 0, 0.2597], ["Sc", "1b", 0, 0, 0.5], ["Al", "2h", 0.5, 0.5, 0.1302], ["Al", "2h", 0.5, 0.5, 0.3925]], "relaxed_in": "r²SCAN", "starting_structure": "a calculated one from the Alexandria database", "slab": {"atoms": 8, "thickness_A": 14.3, "surface_cell": {"a": 3.54, "b": 3.54, "gamma": 90.0}}}, "values": {"mean_surface_energy_J_per_m2": 1.42, "work_function_eV": [3.49, 4.11], "mean_tensile_surface_stress_averaged_over_directions_N_per_m": 1.4, "outer_atoms_move_out_from_slab_middle_A": [{"Y": -0.04}, {"Al": -0.05}]}, "ground_state": {"method": "r²SCAN", "program": "dft", "energy_above_hull_meV_per_atom": 42, "magnetic_order": "none"}, "notes_on_the_results": {"notes": ["Another cut of this face gives 1.46 J/m², as the mean of its two sides."]}, "run_times": {"this_property": ["The learned potential PET-OMat, first guess at the structure, which DFT may not use (8 atoms): 12 s on 4 vCPUs (AMD EPYC).", "The learned potential PET-OMat, screening and relaxations of candidate slabs, 3 runs (at most 112 atoms): from 39 s (1 face) to 3.7 min (15 faces) on 16 vCPUs, summing to 5.0 min.", "r²SCAN relaxation in a fixed cell, 2 runs (8 atoms, 121 k-points, cell with vacuum, 4 steps): 43 to 47 s each on 4 vCPUs (AMD EPYC).", "r²SCAN relaxation in a fixed cell, 5 runs (cell with vacuum): from 39 s (24 atoms, 33 k-points, 4 steps) to 2.5 min (48 atoms, 22 k-points, 6 steps) on 16 vCPUs (Intel Xeon), summing to 6.6 min.", "r²SCAN single point, 5 runs (8 atoms): from 31 s (1,280 k-points) to 67 s (1,216 k-points) on 4 vCPUs (AMD EPYC), summing to 3.9 min.", "r²SCAN single point, 6 runs: from 47 s (16 atoms, 608 k-points) to 1.8 min (48 atoms, 32 k-points, cell with vacuum) on 16 vCPUs (Intel Xeon), summing to 6.5 min.", "Together these used 5.2 vCPU-hours.", "These runs were for 7 cuts of its faces together."]}}